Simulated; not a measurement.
{"formula": "Mg6ZrO8", "space_group": "Fm-3m", "property": "point defect", "of": {"defect": "O vacancy", "site": ["O", "24e", 0.2404, 0, 0]}, "method": {"name": "HSE06 supercell at one k-point, with the atoms held where r²SCAN left them after a search in PBEsol, and corrected for its size", "program": "VASP 6.6.1, with our DFT code for the band gap and the permittivities, and pydefect 0.10.1 for the correction", "known_error": "Seven anion vacancies' levels were 0.5 eV from measured ones on average."}, "notes": ["The remaining notes are on the crystal's structure and ground state.", "The gap in r²SCAN is typically 20 to 30% too narrow, by our tests."], "caution": "Some of these results are doubtful; see the notes after them.", "values": {"host_band_gap_eV": 6.21, "stable_charges": [2, 1, 0, -1], "transition_levels": [{"charges": "+2/+1", "above_valence_band_eV": 2.84, "below_conduction_band_eV": 3.37}, {"charges": "+1/0", "above_valence_band_eV": 3.95, "below_conduction_band_eV": 2.27}, {"charges": "0/-1", "above_valence_band_eV": 5.8, "below_conduction_band_eV": 0.42}]}, "structure": {"cell": {"a": 8.577}, "sites": [["Mg", "24d", 0, 0.25, 0.25], ["Zr", "4a", 0, 0, 0], ["O", "8c", 0.25, 0.25, 0.25], ["O", "24e", 0.2404, 0, 0]], "relaxed_in": "r²SCAN", "starting_structure": "a guess, made by putting other elements into a structure that a learned potential had relaxed, and scaling its cell"}, "ground_state": {"method": "r²SCAN", "program": "our DFT code", "energy_above_hull_meV_per_atom": 139, "magnetic_order": "none"}, "notes_on_the_results": {"notes": ["The perfect crystal gains by a distortion that a defect or a carrier set off in another calculation, so it is probably unstable at 0 K, and these numbers are for the undistorted form.", "Charges from +2 to −2 were calculated, in a supercell of 90 atoms whose images lie 10.5 Å apart. There, at one mean-value k-point, away from Γ, VASP relaxed 13 defect structures with PBEsol, and then, with r²SCAN, the best at each charge that the defect held. A relaxation stops, often at its first step in the second functional, once it is predicted to gain under 4 meV more in the first or 8 meV in the second, and that gain is counted. One that runs out of steps may have up to 50 meV left. The size correction (after Kumagai and Oba) uses a static permittivity of 12.2. Of two sites it is on the one that is lowest at a charge of +2, by 0.94 eV in PBEsol. Its other charges were started only there, and on another site its levels may differ.", "VASP then ran HSE06 on five of the defect's structures and on the perfect cell, with the atoms held. Those are the states that were stable in r²SCAN or might become so, and the hybrid hasn't tested any other charge. The valence-band top is the perfect cell's highest level, moved by r²SCAN's step from its k-point to the true top, and the gap of 6.2 eV is HSE06's by our DFT code.", "As the Fermi level rises through the gap, the defect's charge goes from +2 to +1, then 0, then −1. (+2/+1) lies 2.84 eV above the valence-band top and 3.37 eV below the conduction-band bottom. (+1/0) lies 3.95 eV above the valence-band top and 2.27 eV below the conduction-band bottom. (0/−1) lies 5.80 eV above the valence-band top and 0.42 eV below the conduction-band bottom.", "Counting from the valence-band top, the study from r²SCAN's energies, in the same gap, has (+2/+1) at 2.90 eV; (+1/0) at 4.09 eV; (0/−1) at 5.78 eV.", "At a charge of +2, its nearest Zr (at first 2.06 Å away) moves about 0.15 Å outwards, and its 4 nearest Mg (at first 2.15 Å away) move about 0.25 Å outwards. At a charge of +1, with one unpaired electron and 40% of the atoms' spin on one Zr and one O, its nearest Zr (at first 2.06 Å away) moves about 0.05 Å outwards, and its 4 nearest Mg (at first 2.15 Å away) move about 0.15 Å outwards. At a charge of 0, its nearest Zr (at first 2.06 Å away) moves by under 0.05 Å on average, and its 4 nearest Mg (at first 2.15 Å away) move about 0.05 Å outwards. At a charge of −1, with one unpaired electron and 73% of the atoms' spin on one Zr, its nearest Zr (at first 2.06 Å away) moves about 0.15 Å inwards, and its 4 nearest Mg (at first 2.15 Å away) move about 0.05 Å outwards.", "In the study in r²SCAN, the last electron at a charge of −1 is bound hardly more deeply, if at all, than one that traps itself in the perfect crystal, which gains 0.56 eV with its self-interaction avoided. So it may belong or pass to the host, and that charge may not be stable. HSE06 often makes so wide a gap too narrow, by a few tenths of an eV or, in the widest, by over 2 eV, so levels may lie further from one edge or both than is given, and one just inside the true gap may be missed."]}, "run_times": {"this_property": ["Our DFT code, r²SCAN single point (15 atoms, 4×4×4 k-mesh): 4 s on 4 vCPUs (AMD EPYC).", "Our DFT code, HSE06 single point with band energies (15 atoms, 3×3×3 k-mesh, bands at 1 k-point): 13 s on 16 vCPUs (AMD EPYC).", "Our DFT code, r²SCAN single point with band energies (15 atoms, 5×5×5 k-mesh, bands at 4 k-points): 6 s on 4 vCPUs (AMD EPYC).", "Our DFT code, r²SCAN DFPT Γ-point phonons, permittivity and Born charges with their ground state (15 atoms, 4×4×4 k-mesh, further k-points of its own for the field's response): 17 s on 16 vCPUs (AMD EPYC).", "pydefect, finite-size charge corrections, 19 runs: 2 to 3 s each on 4 vCPUs, summing to 42 s.", "Its runs, timed or not, include those on the perfect crystal, and the semilocal search for the defect's structures."]}}